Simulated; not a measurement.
{"material": "TiRe on InAlAs₂(001)", "family": "metallic compounds on III–V and II–VI semiconductors", "design": {"semiconductor": "InAlAs2", "face": "(001)", "contact": "TiRe"}, "name": "TiRe on InAlAs₂(001)", "semiconductor": "InAlAs2", "semiconductor_face": "(001)", "contact": "TiRe", "contact_structure": "relaxed from COD 1523516", "contact_space_group": "Pm-3m", "spin": "none, so any magnetic order is left out", "terminating_element": null, "segregated_element": null, "method": "Periodic cells of alternating semiconductor and contact, each with two interfaces and its own orientation of the contact, which takes the strain. The learned potential PET-MAD chose each cell's endings and arrangement. Our DFT code then relaxed all but the semiconductor's middle in r²SCAN (PAW, 480 eV). A barrier joins r²SCAN's Fermi level to the bulk's HSE06 band edges through the electrostatic potential in that middle, with spin–orbit coupling in the valence edge. It and the interface energy are means of the cell's two interfaces. The interface energy is against the bulk semiconductor and the strained contact, whose strain energy is the learned potential's, at the chemical potentials given, which are in the middle of any range that is left free, and against the pure element for any added atoms. That with no reservoir has each cell at the potentials that favour it least, of those that the two crystals allow with the difference between the two mixed elements held as given. A relaxation has settled once its forces are under 0.12 eV/Å and the next step promises under 0.03 eV, or once they are under 0.35 eV/Å and two steps have gained under 0.03 eV.", "check_against_measurements": {"summary": "This method failed its comparison with measurements on such contacts. Against 47 published barriers of cleanly laid contacts on III–V crystals, nearly all pure metals and two on an antimony-covered face, it was 0.30 eV off (root mean square), and 0.19 eV too low on average. The difference between two contacts on one crystal was 0.22 eV off, which is worse than the 0.17 eV of predicting none, though the difference between two semiconductors under one metal did beat that. These compounds, the ordered alloys and interface energies are unchecked. So these values are this method's, and aren't known to be a real contact's.", "properties": {}}, "notes": ["with one cell, the barrier is that of the arrangement found, and another search could give a different one", "arsenic's chemical potential is against its layers as r²SCAN relaxed them, which lie much further apart than in grey arsenic", "every interface is clean and at 0 K; the search lets the outer 3 to 4 Å of each crystal mix, which for a reactive metal can take up most or all of the contact, as that may be only 11 Å thick", "the search is short and can miss the lowest arrangement, and the barriers have no image lowering or band bending", "the k-mesh is shifted to leave out the zone's centre, so states at a band's very edge aren't sampled; a negative barrier means that the Fermi level lies in the band, and its size is rough", "VASP supplied the band edges' small steps from the k-mesh to the true extrema, and the spin–orbit shift", "the two mixed elements' chemical potentials differ as the energies of formation of InAs and AlAs do, or as nearly as the contact allows", "InAlAs₂ is an ordered crystal, which stands for the alloy with equal parts"], "caution": "Some of these results are doubtful; see the notes after them.", "electron_barrier_eV": 0.52, "hole_barrier_eV": 0.84, "hse06_band_gap_eV": 1.36, "interface_energy_J_per_m2": 0.3, "interface_energy_with_no_reservoir_J_per_m2": 0.81, "values_are": "means over the cells", "cells_without_a_result": 0, "barrier_standard_error_eV": 0.14, "barrier_standard_error_is": "from the 0.14 eV by which such a contact's cells usually scatter", "chemical_potentials_against_the_elements_eV": {"In": -0.37, "Al": -0.85, "As": -0.37, "Ti": -0.44, "Re": -0.44}, "cells": [{"contact_face": "(100)", "contact_strains_percent": [-0.2, -0.2], "area_angstrom2": 86.3, "formula": "Al17As40In20Re36Ti46", "electron_barrier_eV": 0.52, "hole_barrier_eV": 0.84, "interface_energy_J_per_m2": 0.3, "rough_electron_barriers_at_the_semiconductors_upper_and_lower_faces_from_the_field_in_its_middle_eV": [0.44, 0.6], "depth_of_the_deepest_atom_whose_bonding_differs_from_the_bulks_angstrom": 4.6, "k_mesh": [4, 4, 1], "largest_force_eV_per_angstrom": 0.096, "relaxation_settled": true, "thickest_mixed_layer_angstrom": 0.6, "contact_atoms": 82, "contact_atoms_over_3.6_angstrom_from_the_semiconductors": 50, "structure_from_the_learned_potential": {"lattice_angstrom": [[4.156, 8.311, 0.0], [-8.311, 4.156, 0.0], [0.222, -3.85, 36.38]], "species": ["Ti", "Ti", "Ti", "Ti", "Ti", "Ti", "Ti", "Ti", "Ti", "Re", "Re", "Re", "Re", "Re", "Re", "Re", "Re", "Re", "Ti", "Ti", "Ti", "Ti", "Ti", "Ti", "Ti", "Ti", "Ti", "As", "As", "As", "As", "As", "Ti", "In", "In", "In", "In", "As", "As", "As", "As", "As", "In", "Al", "Al", "Al", "Al", "Al", "As", "As", "As", "As", "As", "In", "In", "In", "In", "In", "As", "As", "As", "As", "As", "Al", "Al", "Al", "Al", "Al", "As", "As", "As", "As", "As", "In", "In", "In", "In", "In", "As", "As", "As", "As", "As", "Al", "Al", "Al", "Al", "Al", "As", "As", "As", "As", "As", "In", "In", "In", "In", "In", "Al", "Al", "As", "As", "As", "As", "As", "Ti", "Ti", "Ti", "Ti", "Ti", "Ti", "Ti", "Ti", "Ti", "Re", "Re", "Re", "Re", "Re", "Re", "Re", "Re", "Re", "Ti", "Ti", "Ti", "Ti", "Ti", "Ti", "Ti", "Ti", "Ti", "Re", "Re", "Re", "Re", "Re", "Re", "Re", "Re", "Re", "Ti", "Ti", "Ti", "Ti", "Ti", "Ti", "Ti", "Ti", "Ti", "Re", "Re", "Re", "Re", "Re", "Re", "Re", "Re", "Re"], "cartesian_positions_angstrom": [[-4.981, 4.626, -16.291], [0.537, 1.864, -16.287], [-2.222, 10.142, -16.272], [3.296, 7.385, -16.265], [-2.228, 3.24, -16.224], [-3.599, 7.39, -16.223], [1.92, 4.629, -16.224], [0.538, 8.766, -16.2], [-0.839, 6.013, -16.156], [-7.082, 3.928, -14.756], [-5.689, 6.709, -14.683], [-1.522, 1.145, -14.658], [-4.32, 9.466, -14.642], [-4.324, 2.539, -14.636], [-0.149, 3.93, -14.617], [-2.914, 5.32, -14.601], [1.246, 6.701, -14.583], [-1.535, 8.079, -14.558], [-5.066, 4.658, -13.293], [-2.28, 10.204, -13.268], [0.587, 1.8, -13.238], [3.382, 7.439, -13.196], [-2.261, 3.164, -13.175], [-3.661, 7.412, -13.111], [1.946, 4.553, -13.122], [0.602, 8.837, -13.086], [-0.835, 6.022, -12.982], [-0.161, 3.799, -11.895], [-3.147, 5.119, -11.789], [1.367, 6.751, -11.837], [-6.928, 3.885, -11.68], [-1.542, 8.454, -11.61], [-4.46, 2.672, -11.254], [-4.592, 9.455, -11.057], [-1.708, 1.53, -10.823], [-6.066, 6.629, -10.574], [-1.964, 6.441, -9.715], [-3.839, 2.113, -8.7], [0.076, 2.054, -8.816], [-4.271, 6.292, -8.542], [0.377, 6.218, -8.691], [-4.623, 10.349, -8.494], [-2.222, 10.815, -9.202], [-4.091, 4.17, -7.241], [-4.216, 8.304, -7.124], [-0.035, 0.11, -7.286], [-0.02, 4.165, -7.364], [0.064, 8.253, -7.311], [-6.232, 4.137, -5.958], [-6.319, 8.288, -5.878], [2.09, 8.332, -5.894], [-2.037, 4.16, -5.912], [-2.043, 8.324, -5.936], [-2.078, 10.389, -4.298], [-6.233, 6.233, -4.298], [2.078, 6.233, -4.298], [-2.078, 2.078, -4.298], [-2.078, 6.233, -4.298], [-4.156, 2.078, -2.695], [-4.156, 6.233, -2.695], [-4.156, 10.389, -2.695], [0.0, 2.078, -2.695], [0.0, 6.233, -2.695], [-4.156, 4.156, -1.348], [-4.156, 8.311, -1.348], [0.0, 0.0, -1.348], [0.0, 4.156, -1.348], [0.0, 8.311, -1.348], [-6.233, 4.156, 0.0], [-6.233, 8.311, 0.0], [2.078, 8.311, 0.0], [-2.078, 4.156, 0.0], [-2.078, 8.311, 0.0], [-2.078, 10.389, 1.603], [-6.233, 6.233, 1.603], [2.078, 6.233, 1.603], [-2.078, 2.078, 1.603], [-2.078, 6.233, 1.603], [-4.156, 2.078, 3.206], [-4.156, 6.233, 3.206], [-4.156, 10.389, 3.206], [0.0, 2.078, 3.206], [0.0, 6.233, 3.206], [-4.156, 4.156, 4.554], [-4.156, 8.311, 4.554], [0.0, 0.0, 4.554], [0.0, 4.156, 4.554], [0.0, 8.311, 4.554], [-6.256, 4.108, 5.873], [-6.222, 8.382, 5.927], [2.063, 8.35, 6.027], [-2.071, 3.902, 5.899], [-2.067, 8.34, 5.894], [-5.668, 6.216, 7.273], [-2.801, 10.384, 7.442], [-2.347, 6.134, 7.203], [2.542, 6.262, 7.632], [-2.107, 1.971, 7.917], [-1.262, 4.328, 9.302], [-3.965, 5.563, 9.336], [0.219, 6.934, 9.404], [-5.241, 2.921, 9.42], [1.353, 3.048, 9.505], [4.085, 8.386, 9.541], [-2.83, 8.29, 9.623], [-6.218, 4.942, 10.761], [-0.569, 9.054, 10.766], [-3.448, 10.46, 10.771], [-0.719, 2.146, 10.801], [-1.957, 6.314, 10.908], [-3.304, 3.461, 10.892], [-4.852, 7.741, 10.942], [2.143, 7.673, 10.912], [0.859, 4.994, 10.965], [-4.096, 5.611, 12.258], [-1.329, 11.148, 12.256], [-1.286, 4.242, 12.311], [-4.09, 12.55, 12.314], [-2.699, 8.398, 12.335], [-6.886, 6.987, 12.35], [1.443, 9.753, 12.346], [0.069, 7.026, 12.366], [-5.448, 9.793, 12.387], [-6.163, 4.918, 13.882], [-3.38, 10.472, 13.905], [-0.633, 9.093, 13.91], [-3.401, 3.546, 13.913], [-2.018, 6.312, 13.931], [-0.628, 2.158, 13.925], [-4.779, 7.682, 13.943], [2.151, 7.706, 13.962], [0.76, 4.922, 13.972], [-5.469, 9.772, 15.487], [-2.701, 8.388, 15.462], [0.063, 7.007, 15.481], [-6.86, 6.99, 15.47], [-4.091, 5.609, 15.446], [-1.322, 4.23, 15.463], [-4.078, 12.55, 15.463], [-1.315, 11.166, 15.449], [1.453, 9.784, 15.475], [-4.781, 7.689, 17.029], [-2.009, 6.305, 17.027], [0.758, 4.92, 17.052], [-6.164, 4.926, 17.026], [-3.391, 3.542, 17.032], [-0.622, 2.157, 17.054], [-3.392, 10.471, 17.018], [-0.62, 9.084, 17.018], [2.149, 7.701, 17.047], [-5.481, 9.774, 18.59], [-2.7, 8.385, 18.564], [0.076, 6.995, 18.598], [-6.869, 6.998, 18.619], [-4.089, 5.608, 18.595], [-1.31, 4.22, 18.617], [-4.088, 12.56, 18.614], [-1.309, 11.169, 18.581], [1.47, 9.781, 18.613]]}, "structure_relaxed_in_r2scan": {"lattice_angstrom": [[4.156, 8.311, 0.0], [-8.311, 4.156, 0.0], [0.224, -3.856, 36.325]], "species": ["Ti", "Ti", "Ti", "Ti", "Ti", "Ti", "Ti", "Ti", "Ti", "Re", "Re", "Re", "Re", "Re", "Re", "Re", "Re", "Re", "Ti", "Ti", "Ti", "Ti", "Ti", "Ti", "Ti", "Ti", "Ti", "As", "As", "As", "As", "As", "Ti", "In", "In", "In", "In", "As", "As", "As", "As", "As", "In", "Al", "Al", "Al", "Al", "Al", "As", "As", "As", "As", "As", "In", "In", "In", "In", "In", "As", "As", "As", "As", "As", "Al", "Al", "Al", "Al", "Al", "As", "As", "As", "As", "As", "In", "In", "In", "In", "In", "As", "As", "As", "As", "As", "Al", "Al", "Al", "Al", "Al", "As", "As", "As", "As", "As", "In", "In", "In", "In", "In", "Al", "Al", "As", "As", "As", "As", "As", "Ti", "Ti", "Ti", "Ti", "Ti", "Ti", "Ti", "Ti", "Ti", "Re", "Re", "Re", "Re", "Re", "Re", "Re", "Re", "Re", "Ti", "Ti", "Ti", "Ti", "Ti", "Ti", "Ti", "Ti", "Ti", "Re", "Re", "Re", "Re", "Re", "Re", "Re", "Re", "Re", "Ti", "Ti", "Ti", "Ti", "Ti", "Ti", "Ti", "Ti", "Ti", "Re", "Re", "Re", "Re", "Re", "Re", "Re", "Re", "Re"], "cartesian_positions_angstrom": [[-4.987, 4.632, -16.242], [0.536, 1.869, -16.249], [-2.232, 10.149, -16.226], [3.294, 7.395, -16.23], [-2.236, 3.251, -16.195], [-3.598, 7.391, -16.195], [1.916, 4.636, -16.217], [0.528, 8.774, -16.169], [-0.84, 6.017, -16.141], [-7.09, 3.946, -14.717], [-5.696, 6.718, -14.675], [-1.526, 1.155, -14.655], [-4.324, 9.47, -14.643], [-4.322, 2.546, -14.589], [-0.144, 3.935, -14.603], [-2.915, 5.33, -14.573], [1.244, 6.705, -14.568], [-1.541, 8.078, -14.541], [-5.08, 4.67, -13.27], [-2.305, 10.201, -13.265], [0.567, 1.807, -13.243], [3.37, 7.474, -13.192], [-2.236, 3.156, -13.174], [-3.696, 7.426, -13.115], [1.954, 4.557, -13.149], [0.614, 8.835, -13.068], [-0.828, 6.023, -12.998], [-0.141, 3.819, -11.846], [-3.136, 5.12, -11.78], [1.366, 6.743, -11.817], [-6.932, 3.877, -11.64], [-1.564, 8.459, -11.584], [-4.464, 2.658, -11.29], [-4.55, 9.451, -11.088], [-1.742, 1.545, -10.78], [-5.961, 6.639, -10.704], [-1.966, 6.457, -9.704], [-3.801, 2.106, -8.634], [0.1, 2.033, -8.841], [-4.287, 6.277, -8.543], [0.362, 6.208, -8.68], [-4.558, 10.319, -8.522], [-2.162, 10.846, -9.204], [-4.109, 4.164, -7.225], [-4.213, 8.29, -7.135], [-0.044, 0.1, -7.313], [-0.03, 4.136, -7.378], [0.056, 8.243, -7.297], [-6.252, 4.144, -5.939], [-6.32, 8.292, -5.876], [2.091, 8.325, -5.888], [-2.042, 4.159, -5.899], [-2.052, 8.316, -5.92], [-2.078, 10.389, -4.298], [-6.233, 6.233, -4.298], [2.078, 6.233, -4.298], [-2.078, 2.078, -4.298], [-2.078, 6.233, -4.298], [-4.156, 2.078, -2.695], [-4.156, 6.233, -2.695], [-4.156, 10.389, -2.695], [0.0, 2.078, -2.695], [0.0, 6.233, -2.695], [-4.156, 4.156, -1.348], [-4.156, 8.311, -1.348], [0.0, 0.0, -1.348], [0.0, 4.156, -1.348], [0.0, 8.311, -1.348], [-6.233, 4.156, 0.0], [-6.233, 8.311, 0.0], [2.078, 8.311, 0.0], [-2.078, 4.156, 0.0], [-2.078, 8.311, 0.0], [-2.078, 10.389, 1.603], [-6.233, 6.233, 1.603], [2.078, 6.233, 1.603], [-2.078, 2.078, 1.603], [-2.078, 6.233, 1.603], [-4.156, 2.078, 3.206], [-4.156, 6.233, 3.206], [-4.156, 10.389, 3.206], [0.0, 2.078, 3.206], [0.0, 6.233, 3.206], [-4.156, 4.156, 4.554], [-4.156, 8.311, 4.554], [0.0, 0.0, 4.554], [0.0, 4.156, 4.554], [0.0, 8.311, 4.554], [-6.246, 4.118, 5.854], [-6.23, 8.39, 5.919], [2.048, 8.364, 6.05], [-2.058, 3.908, 5.904], [-2.067, 8.348, 5.89], [-5.634, 6.223, 7.254], [-2.851, 10.394, 7.402], [-2.403, 6.142, 7.197], [2.592, 6.263, 7.642], [-2.17, 1.964, 8.0], [-1.209, 4.346, 9.312], [-3.973, 5.584, 9.364], [0.198, 6.902, 9.359], [-5.272, 2.891, 9.392], [1.374, 3.021, 9.488], [4.074, 8.39, 9.497], [-2.831, 8.274, 9.598], [-6.227, 4.923, 10.792], [-0.567, 9.034, 10.777], [-3.458, 10.447, 10.812], [-0.71, 2.143, 10.839], [-1.952, 6.315, 10.942], [-3.317, 3.42, 10.881], [-4.844, 7.743, 10.971], [2.137, 7.687, 10.9], [0.893, 4.984, 10.977], [-4.085, 5.595, 12.252], [-1.315, 11.143, 12.238], [-1.286, 4.22, 12.296], [-4.096, 12.547, 12.304], [-2.69, 8.384, 12.336], [-6.868, 6.984, 12.339], [1.457, 9.756, 12.331], [0.092, 7.005, 12.353], [-5.446, 9.788, 12.387], [-6.157, 4.908, 13.881], [-3.374, 10.467, 13.899], [-0.627, 9.082, 13.886], [-3.394, 3.535, 13.897], [-2.008, 6.302, 13.92], [-0.614, 2.152, 13.923], [-4.77, 7.671, 13.932], [2.159, 7.703, 13.942], [0.768, 4.914, 13.959], [-5.463, 9.77, 15.487], [-2.704, 8.386, 15.444], [0.074, 7.007, 15.461], [-6.85, 6.995, 15.465], [-4.084, 5.608, 15.445], [-1.32, 4.221, 15.461], [-4.084, 12.538, 15.451], [-1.31, 11.155, 15.425], [1.455, 9.774, 15.472], [-4.782, 7.687, 17.012], [-2.007, 6.305, 17.006], [0.753, 4.922, 17.039], [-6.167, 4.922, 17.008], [-3.392, 3.538, 17.01], [-0.618, 2.152, 17.038], [-3.39, 10.469, 16.994], [-0.624, 9.08, 16.993], [2.147, 7.7, 17.03], [-5.478, 9.776, 18.565], [-2.694, 8.385, 18.54], [0.07, 7.001, 18.574], [-6.865, 7.007, 18.59], [-4.086, 5.612, 18.557], [-1.313, 4.231, 18.598], [-4.091, 12.549, 18.578], [-1.308, 11.161, 18.539], [1.456, 9.775, 18.591]]}}], "notes_on_the_results": {"notes": ["the search could add or remove atoms at the chemical potentials given, as if from a reservoir, and the interface energy includes what that gained; had the two crystals been their only source, with pure elements left over or the alloy's proportions shifted, the same cells would give 0.81 J/m², or less if those elements reacted in turn", "along (001) this ordered alloy is a stack of pure planes, and the search tried only three of each face's four endings, so which parent compound's layer meets the contact, and a surplus of up to a plane, may come from that limit or from only a slight preference"]}, "run_times": ["structure search with the learned potential PET-MAD, 5 runs (98 to 178 atoms): 580 to 773 s each on 16 vCPUs (AMD EPYC).", "r²SCAN relaxation in our DFT code (159 atoms): 230 s on 16 vCPUs (Intel Xeon).", "r²SCAN single point in our DFT code (159 atoms): 1,283 s on 60 vCPUs (Intel Xeon)."]}